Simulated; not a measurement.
{"material": "amorphous Hf₀.₉La₀.₁O₁.₆₇N₀.₁₉ on GaN", "family": "amorphous insulators on GaN and silicon carbide", "design": {"channel": "GaN", "host": "Hf", "guest": "La", "share": 0.1, "nitrogen": 0.1}, "what": "one periodic stack of amorphous Hf₀.₉La₀.₁O₁.₆₇N₀.₁₉ and GaN(0001), with two interfaces", "formula": "Ga120Hf33La4H18N128O69", "method": "Quenched from the melt with the learned potential PET-MAD, and partly relaxed in r²SCAN with the channel's inner planes held. The barriers use this stack's line-up, HSE06 edges for the channel, and dielectric-dependent PBE0 edges for the vibrating glass. The channel is two mirrored halves, whose backs are capped with hydrogen and face each other across a gap.", "check_against_measurements": {"summary": "Barriers for holes were compared with 18 photoemission values from three groups, mostly of simple oxides on GaN. A change of insulator within one group's values was 0.63 eV off, against 1.03 eV for predicting no change, but among the metal oxides alone it was hardly better than predicting no change. Barriers for electrons failed the same check (1.6 eV off, no better than no change), and oxynitrides, the interface's own dipole and the other properties are unchecked.", "properties": {"barrier for holes": {"bar": "missed, with an error in a change of 0.63 eV, where 0.5 was allowed and predicting no change gives 1.03", "least_change_taken_as_resolved": "0.65 eV"}}, "failed": {"barrier for electrons": "an error in a change of 1.63 eV, against a bar of 0.50 and 1.60 for predicting no change"}}, "known_limit": "Against 12 measured cases on GaN and SiC, ten of this method's conduction edges were within about 0.8 eV, as often high as low. MgO's was about 3 eV too low, and that of an oxide of Al and Ti 1.5 eV too high. So a change in the barrier for electrons between insulators was no better than predicting none.", "caveats": ["By our own rule, a cell is partly crystallised if its cations' strongest Bragg peak is over half a perfect crystal's. Glassy ones have 0.15 to 0.4 of it, and some lie between.", "The hybrid's gaps of these glasses can miss those of real films by about 2 eV either way. Silica's is 9.9 eV against a measured 8.9 (Afanas'ev and Stesmans, 2000), and MgO's barriers on GaN are 2.3 eV for holes and 0.1 for electrons, against a measured 1.2 and 2.8 (Supardan and colleagues, 2019)."], "against_photoemission": "This very pair wasn't compared. In the check's HfO₂ on GaN, the barrier for holes is 0.31 eV above the median of 2 series of measurements (whose values span 1.3 eV). Nitrogen moves the valence edge, and this design may miss by another amount.", "quench_ps": 13.8, "partly_crystallised": false, "strongest_bragg_peak_of_the_cations": 0.287, "barriers_ev": {"electrons": 1.446, "holes": 0.503}, "r2scan_gap_at_one_k_point_ev": 2.422, "largest_force_left_ev_angstrom": 0.117, "structure_from_learned_potential": {"lattice_angstrom": [[9.567, 5.524, 0.0], [-9.567, 5.524, 0.0], [0.0, 0.0, 44.58]], "sites_fractional": [["Ga", 0.0016, 0.4998, 0.6281], ["Ga", 0.1645, 0.8274, 0.6306], ["Ga", 0.9971, 0.9974, 0.6287], ["Ga", 0.1626, 0.3282, 0.6282], ["Ga", 0.3317, 0.6644, 0.6299], ["Ga", 0.3246, 0.1616, 0.6296], ["Ga", 0.5013, 0.4977, 0.6292], ["Ga", 0.6639, 0.8295, 0.6318], ["Ga", 0.4993, 0.9987, 0.6302], ["Ga", 0.6648, 0.3286, 0.6262], ["Ga", 0.831, 0.6667, 0.6275], ["Ga", 0.8327, 0.1637, 0.6291], ["N", 0.1679, 0.6652, 0.6149], ["N", 0.3303, 0.9963, 0.6164], ["N", 0.1629, 0.1642, 0.6137], ["N", 0.3328, 0.4978, 0.6159], ["N", 0.498, 0.8304, 0.616], ["N", 0.4954, 0.3289, 0.6153], ["N", 0.6633, 0.665, 0.6147], ["N", 0.8281, 0.9943, 0.6156], ["N", 0.6645, 0.1606, 0.614], ["N", 0.8334, 0.5, 0.6148], ["N", 0.0009, 0.8308, 0.6145], ["N", 0.9996, 0.3326, 0.6143], ["Ga", 0.1673, 0.6671, 0.571], ["Ga", 0.333, 0.9993, 0.5718], ["Ga", 0.1663, 0.1663, 0.5706], ["Ga", 0.3333, 0.5, 0.5714], ["Ga", 0.5002, 0.8331, 0.5718], ["Ga", 0.4987, 0.3327, 0.5711], ["Ga", 0.666, 0.6671, 0.571], ["Ga", 0.8322, 0.9988, 0.5716], ["Ga", 0.6663, 0.1649, 0.5707], ["Ga", 0.8338, 0.5005, 0.5707], ["Ga", 0.0009, 0.8334, 0.5711], ["Ga", 0.9999, 0.333, 0.5708], ["N", 0.0, 0.5, 0.5568], ["N", 0.1667, 0.8333, 0.5568], ["N", 0.0, 0.0, 0.5568], ["N", 0.1667, 0.3333, 0.5568], ["N", 0.3333, 0.6667, 0.5568], ["N", 0.3333, 0.1667, 0.5568], ["N", 0.5, 0.5, 0.5568], ["N", 0.6667, 0.8333, 0.5568], ["N", 0.5, 0.0, 0.5568], ["N", 0.6667, 0.3333, 0.5568], ["N", 0.8333, 0.6667, 0.5568], ["N", 0.8333, 0.1667, 0.5568], ["Ga", 0.0, 0.5, 0.5129], ["Ga", 0.1667, 0.8333, 0.5129], ["Ga", 0.0, 0.0, 0.5129], ["Ga", 0.1667, 0.3333, 0.5129], ["Ga", 0.3333, 0.6667, 0.5129], ["Ga", 0.3333, 0.1667, 0.5129], ["Ga", 0.5, 0.5, 0.5129], ["Ga", 0.6667, 0.8333, 0.5129], ["Ga", 0.5, 0.0, 0.5129], ["Ga", 0.6667, 0.3333, 0.5129], ["Ga", 0.8333, 0.6667, 0.5129], ["Ga", 0.8333, 0.1667, 0.5129], ["N", 0.1667, 0.6667, 0.4985], ["N", 0.3333, 1.0, 0.4985], ["N", 0.1667, 0.1667, 0.4985], ["N", 0.3333, 0.5, 0.4985], ["N", 0.5, 0.8333, 0.4985], ["N", 0.5, 0.3333, 0.4985], ["N", 0.6667, 0.6667, 0.4985], ["N", 0.8333, 1.0, 0.4985], ["N", 0.6667, 0.1667, 0.4985], ["N", 0.8333, 0.5, 0.4985], ["N", 0.0, 0.8333, 0.4985], ["N", 1.0, 0.3333, 0.4985], ["Ga", 0.1667, 0.6667, 0.4546], ["Ga", 0.3333, 1.0, 0.4546], ["Ga", 0.1667, 0.1667, 0.4546], ["Ga", 0.3333, 0.5, 0.4546], ["Ga", 0.5, 0.8333, 0.4546], ["Ga", 0.5, 0.3333, 0.4546], ["Ga", 0.6667, 0.6667, 0.4546], ["Ga", 0.8333, 1.0, 0.4546], ["Ga", 0.6667, 0.1667, 0.4546], ["Ga", 0.8333, 0.5, 0.4546], ["Ga", 0.0, 0.8333, 0.4546], ["Ga", 1.0, 0.3333, 0.4546], ["N", 0.0, 0.5, 0.4402], ["N", 0.1667, 0.8333, 0.4402], ["N", 0.0, 0.0, 0.4402], ["N", 0.1667, 0.3333, 0.4402], ["N", 0.3333, 0.6667, 0.4402], ["N", 0.3333, 0.1667, 0.4402], ["N", 0.5, 0.5, 0.4402], ["N", 0.6667, 0.8333, 0.4402], ["N", 0.5, 0.0, 0.4402], ["N", 0.6667, 0.3333, 0.4402], ["N", 0.8333, 0.6667, 0.4402], ["N", 0.8333, 0.1667, 0.4402], ["Ga", 0.0, 0.5, 0.3963], ["Ga", 0.1667, 0.8333, 0.3963], ["Ga", 0.0, 0.0, 0.3963], ["Ga", 0.1667, 0.3333, 0.3963], ["Ga", 0.3333, 0.6667, 0.3963], ["Ga", 0.3333, 0.1667, 0.3963], ["Ga", 0.5, 0.5, 0.3963], ["Ga", 0.6667, 0.8333, 0.3963], ["Ga", 0.5, 0.0, 0.3963], ["Ga", 0.6667, 0.3333, 0.3963], ["Ga", 0.8333, 0.6667, 0.3963], ["Ga", 0.8333, 0.1667, 0.3963], ["N", 0.1667, 0.6667, 0.382], ["N", 0.3333, 1.0, 0.382], ["N", 0.1667, 0.1667, 0.382], ["N", 0.3333, 0.5, 0.382], ["N", 0.5, 0.8333, 0.382], ["N", 0.5, 0.3333, 0.382], ["N", 0.6667, 0.6667, 0.382], ["N", 0.8333, 1.0, 0.382], ["N", 0.6667, 0.1667, 0.382], ["N", 0.8333, 0.5, 0.382], ["N", 0.0, 0.8333, 0.382], ["N", 1.0, 0.3333, 0.382], ["H", 0.3333, 1.0, 0.3591], ["H", 0.1667, 0.1667, 0.3591], ["H", 0.3333, 0.5, 0.3591], ["H", 0.5, 0.8333, 0.3591], ["H", 0.6667, 0.6667, 0.3591], ["H", 0.6667, 0.1667, 0.3591], ["H", 0.8333, 0.5, 0.3591], ["H", 0.0, 0.8333, 0.3591], ["H", 1.0, 0.3333, 0.3591], ["Ga", 0.9884, 0.4912, 0.0027], ["Ga", 0.1633, 0.8477, 0.0026], ["Ga", 0.9914, 0.9987, 0.0013], ["Ga", 0.1638, 0.3322, 0.9975], ["Ga", 0.3316, 0.665, 0.0019], ["Ga", 0.3337, 0.1701, 0.0003], ["Ga", 0.4999, 0.4989, 0.0002], ["Ga", 0.6615, 0.8314, 0.9999], ["Ga", 0.496, 0.0009, 0.9997], ["Ga", 0.6639, 0.3309, 0.9978], ["Ga", 0.8289, 0.665, 0.0004], ["Ga", 0.8281, 0.1646, 0.9992], ["N", 0.1606, 0.6696, 0.0125], ["N", 0.3344, 0.0052, 0.0154], ["N", 0.1633, 0.1656, 0.0133], ["N", 0.3301, 0.4961, 0.014], ["N", 0.496, 0.8343, 0.0146], ["N", 0.4996, 0.3335, 0.0142], ["N", 0.6636, 0.6666, 0.0149], ["N", 0.8268, 0.9995, 0.0147], ["N", 0.6636, 0.1666, 0.0142], ["N", 0.8254, 0.498, 0.015], ["N", 0.9914, 0.8325, 0.0156], ["N", 0.9977, 0.3283, 0.0143], ["Ga", 0.166, 0.6672, 0.058], ["Ga", 0.3347, 0.0014, 0.0588], ["Ga", 0.1666, 0.167, 0.0577], ["Ga", 0.3329, 0.4985, 0.0581], ["Ga", 0.5003, 0.8342, 0.0583], ["Ga", 0.5007, 0.3335, 0.058], ["Ga", 0.6663, 0.6668, 0.0583], ["Ga", 0.8322, 0.0002, 0.0583], ["Ga", 0.6666, 0.1671, 0.0578], ["Ga", 0.8313, 0.4995, 0.0585], ["Ga", 0.9982, 0.8329, 0.059], ["Ga", 1.0, 0.3316, 0.0582], ["N", 0.0, 0.5, 0.0726], ["N", 0.1667, 0.8333, 0.0726], ["N", 0.0, 0.0, 0.0726], ["N", 0.1667, 0.3333, 0.0726], ["N", 0.3333, 0.6667, 0.0726], ["N", 0.3333, 0.1667, 0.0726], ["N", 0.5, 0.5, 0.0726], ["N", 0.6667, 0.8333, 0.0726], ["N", 0.5, 0.0, 0.0726], ["N", 0.6667, 0.3333, 0.0726], ["N", 0.8333, 0.6667, 0.0726], ["N", 0.8333, 0.1667, 0.0726], ["Ga", 0.0, 0.5, 0.1165], ["Ga", 0.1667, 0.8333, 0.1165], ["Ga", 0.0, 0.0, 0.1165], ["Ga", 0.1667, 0.3333, 0.1165], ["Ga", 0.3333, 0.6667, 0.1165], ["Ga", 0.3333, 0.1667, 0.1165], ["Ga", 0.5, 0.5, 0.1165], ["Ga", 0.6667, 0.8333, 0.1165], ["Ga", 0.5, 0.0, 0.1165], ["Ga", 0.6667, 0.3333, 0.1165], ["Ga", 0.8333, 0.6667, 0.1165], ["Ga", 0.8333, 0.1667, 0.1165], ["N", 0.1667, 0.6667, 0.1309], ["N", 0.3333, 1.0, 0.1309], ["N", 0.1667, 0.1667, 0.1309], ["N", 0.3333, 0.5, 0.1309], ["N", 0.5, 0.8333, 0.1309], ["N", 0.5, 0.3333, 0.1309], ["N", 0.6667, 0.6667, 0.1309], ["N", 0.8333, 1.0, 0.1309], ["N", 0.6667, 0.1667, 0.1309], ["N", 0.8333, 0.5, 0.1309], ["N", 0.0, 0.8333, 0.1309], ["N", 1.0, 0.3333, 0.1309], ["Ga", 0.1667, 0.6667, 0.1748], ["Ga", 0.3333, 1.0, 0.1748], ["Ga", 0.1667, 0.1667, 0.1748], ["Ga", 0.3333, 0.5, 0.1748], ["Ga", 0.5, 0.8333, 0.1748], ["Ga", 0.5, 0.3333, 0.1748], ["Ga", 0.6667, 0.6667, 0.1748], ["Ga", 0.8333, 1.0, 0.1748], ["Ga", 0.6667, 0.1667, 0.1748], ["Ga", 0.8333, 0.5, 0.1748], ["Ga", 0.0, 0.8333, 0.1748], ["Ga", 1.0, 0.3333, 0.1748], ["N", 0.0, 0.5, 0.1891], ["N", 0.1667, 0.8333, 0.1891], ["N", 0.0, 0.0, 0.1891], ["N", 0.1667, 0.3333, 0.1891], ["N", 0.3333, 0.6667, 0.1891], ["N", 0.3333, 0.1667, 0.1891], ["N", 0.5, 0.5, 0.1891], ["N", 0.6667, 0.8333, 0.1891], ["N", 0.5, 0.0, 0.1891], ["N", 0.6667, 0.3333, 0.1891], ["N", 0.8333, 0.6667, 0.1891], ["N", 0.8333, 0.1667, 0.1891], ["Ga", 0.0, 0.5, 0.233], ["Ga", 0.1667, 0.8333, 0.233], ["Ga", 0.0, 0.0, 0.233], ["Ga", 0.1667, 0.3333, 0.233], ["Ga", 0.3333, 0.6667, 0.233], ["Ga", 0.3333, 0.1667, 0.233], ["Ga", 0.5, 0.5, 0.233], ["Ga", 0.6667, 0.8333, 0.233], ["Ga", 0.5, 0.0, 0.233], ["Ga", 0.6667, 0.3333, 0.233], ["Ga", 0.8333, 0.6667, 0.233], ["Ga", 0.8333, 0.1667, 0.233], ["N", 0.1667, 0.6667, 0.2474], ["N", 0.3333, 1.0, 0.2474], ["N", 0.1667, 0.1667, 0.2474], ["N", 0.3333, 0.5, 0.2474], ["N", 0.5, 0.8333, 0.2474], ["N", 0.5, 0.3333, 0.2474], ["N", 0.6667, 0.6667, 0.2474], ["N", 0.8333, 1.0, 0.2474], ["N", 0.6667, 0.1667, 0.2474], ["N", 0.8333, 0.5, 0.2474], ["N", 0.0, 0.8333, 0.2474], ["N", 1.0, 0.3333, 0.2474], ["H", 0.3333, 1.0, 0.2703], ["H", 0.1667, 0.1667, 0.2703], ["H", 0.3333, 0.5, 0.2703], ["H", 0.5, 0.8333, 0.2703], ["H", 0.6667, 0.6667, 0.2703], ["H", 0.6667, 0.1667, 0.2703], ["H", 0.8333, 0.5, 0.2703], ["H", 0.0, 0.8333, 0.2703], ["H", 1.0, 0.3333, 0.2703], ["O", 0.8437, 0.8195, 0.7259], ["O", 0.0088, 0.8729, 0.9088], ["Hf", 0.0195, 0.8428, 0.7596], ["O", 0.6586, 0.6561, 0.9093], ["Hf", 0.4725, 0.6409, 0.9346], ["O", 0.7069, 0.2104, 0.7215], ["O", 0.4594, 0.6885, 0.8427], ["Hf", 0.8808, 0.2754, 0.8144], ["O", 0.6259, 0.5802, 0.7493], ["O", 0.9826, 0.6983, 0.8505], ["La", 0.5121, 0.5114, 0.8637], ["O", 0.6341, 0.9106, 0.7355], ["O", 0.84, 0.4929, 0.9058], ["O", 0.3245, 0.6554, 0.6733], ["Hf", 0.1258, 0.9006, 0.8713], ["O", 0.6953, 0.8551, 0.7876], ["O", 0.3131, 0.7735, 0.724], ["O", 0.1831, 0.2757, 0.7746], ["O", 0.7238, 0.6631, 0.8342], ["Hf", 0.6414, 0.1775, 0.7635], ["Hf", 0.5365, 0.7056, 0.7633], ["O", 0.789, 0.9629, 0.9071], ["N", 0.3462, 0.5206, 0.9006], ["O", 0.2934, 0.0369, 0.9045], ["Hf", 0.8076, 0.5376, 0.8229], ["O", 0.108, 0.1565, 0.9007], ["Hf", 0.9198, 0.0837, 0.875], ["O", 0.9758, 0.9867, 0.9594], ["O", 0.4279, 0.5233, 0.7869], ["Hf", 0.1254, 0.6239, 0.7053], ["O", 0.1815, 0.8705, 0.7815], ["O", 0.3369, 0.1712, 0.958], ["N", 0.4237, 0.9161, 0.8521], ["N", 0.3961, 0.7435, 0.7875], ["Hf", 0.7598, 0.4977, 0.7512], ["O", 0.9645, 0.4689, 0.962], ["Hf", 0.1816, 0.1949, 0.817], ["O", 0.5267, 0.3437, 0.904], ["O", 0.488, 0.6539, 0.7186], ["Hf", 0.6761, 0.4928, 0.9313], ["O", 0.6354, 0.8068, 0.6737], ["O", 0.8237, 0.6998, 0.6686], ["O", 0.3361, 0.3267, 0.7209], ["Hf", 0.8281, 0.856, 0.8214], ["O", 0.1608, 0.887, 0.9618], ["Hf", 0.156, 0.3582, 0.9136], ["O", 0.7387, 0.9384, 0.8457], ["Hf", 0.5559, 0.9087, 0.8232], ["N", 0.8462, 0.1784, 0.7718], ["Hf", 0.3547, 0.7383, 0.8748], ["La", 0.1432, 0.6856, 0.9435], ["Hf", 0.3327, 0.4849, 0.694], ["O", 0.6205, 0.3987, 0.8376], ["O", 0.0863, 0.4412, 0.7932], ["O", 0.4624, 0.0388, 0.7377], ["Hf", 0.8194, 0.8271, 0.9335], ["O", 0.9338, 0.2517, 0.8966], ["O", 0.3268, 0.6526, 0.9604], ["Hf", 0.4085, 0.354, 0.7647], ["O", 0.8895, 0.4254, 0.8432], ["O", 0.5094, 0.5087, 0.672], ["Hf", 0.3469, 0.8769, 0.7646], ["O", 0.868, 0.664, 0.7834], ["O", 0.6721, 0.3135, 0.6668], ["N", 0.6611, 0.3274, 0.9551], ["O", 0.2332, 0.0703, 0.8443], ["O", 0.497, 0.9882, 0.672], ["Hf", 0.6422, 0.9861, 0.9332], ["Hf", 0.4999, 0.8465, 0.6982], ["O", 0.4833, 0.8157, 0.9109], ["O", 0.1252, 0.9898, 0.7249], ["O", 0.8243, 0.6669, 0.9578], ["O", 0.7352, 0.5038, 0.708], ["O", 0.0761, 0.4906, 0.9115], ["O", 0.4997, 0.0233, 0.7927], ["O", 0.184, 0.5803, 0.8498], ["Hf", 0.143, 0.1507, 0.697], ["O", 0.3614, 0.22, 0.7986], ["Hf", 0.049, 0.3385, 0.7529], ["O", 0.9547, 0.4446, 0.7293], ["Hf", 0.1559, 0.0426, 0.9351], ["N", 0.0143, 0.0017, 0.6701], ["O", 0.3075, 0.1596, 0.6709], ["Hf", 0.9989, 0.8359, 0.6915], ["N", 0.6575, 0.8292, 0.9576], ["La", 0.4917, 0.2059, 0.7017], ["O", 0.7915, 0.3882, 0.7885], ["O", 0.0211, 0.7086, 0.7273], ["Hf", 0.6717, 0.6479, 0.7011], ["Hf", 0.488, 0.1703, 0.9288], ["O", 0.9637, 0.9689, 0.7838], ["O", 0.6492, 0.1542, 0.9095], ["Hf", 0.8346, 0.3321, 0.6901], ["Hf", 0.2813, 0.5516, 0.8132], ["O", 0.1354, 0.7865, 0.6724], ["O", 0.9961, 0.1598, 0.7266], ["N", 0.5701, 0.3155, 0.7554], ["O", 0.1774, 0.7513, 0.8908], ["O", 0.9938, 0.1934, 0.8338], ["O", 0.0078, 0.5021, 0.6702], ["O", 0.8548, 0.1918, 0.6693], ["O", 0.9765, 0.9481, 0.8532], ["O", 0.1802, 0.3276, 0.6704], ["Hf", 0.8449, 0.3273, 0.9296], ["Hf", 0.8358, 0.0067, 0.7515], ["O", 0.2838, 0.3821, 0.8352], ["O", 0.1958, 0.4876, 0.724], ["O", 0.4943, 0.0104, 0.9574], ["O", 0.5196, 0.5091, 0.9584], ["La", 0.477, 0.1539, 0.8381], ["Hf", 0.0137, 0.5568, 0.8744], ["O", 0.1616, 0.3262, 0.956], ["O", 0.8056, 0.1575, 0.9573], ["O", 0.6933, 0.137, 0.8281]]}, "structure_after_r2scan": {"lattice_angstrom": [[9.567, 5.524, 0.0], [-9.567, 5.524, 0.0], [0.0, 0.0, 44.58]], "sites_fractional": [["Ga", 0.0042, 0.5009, 0.6283], ["Ga", 0.1673, 0.828, 0.6305], ["Ga", 0.0007, 0.9991, 0.6288], ["Ga", 0.1655, 0.3296, 0.6286], ["Ga", 0.3344, 0.6655, 0.6301], ["Ga", 0.3281, 0.1633, 0.6299], ["Ga", 0.504, 0.4987, 0.6295], ["Ga", 0.6663, 0.8306, 0.6316], ["Ga", 0.502, 0.9997, 0.6303], ["Ga", 0.6689, 0.3299, 0.6264], ["Ga", 0.8335, 0.6679, 0.6277], ["Ga", 0.8353, 0.164, 0.6291], ["N", 0.1705, 0.6657, 0.6148], ["N", 0.3327, 0.9974, 0.6164], ["N", 0.1666, 0.1663, 0.6138], ["N", 0.3356, 0.4991, 0.616], ["N", 0.5002, 0.8313, 0.6159], ["N", 0.4994, 0.3304, 0.6154], ["N", 0.6658, 0.6659, 0.6148], ["N", 0.831, 0.995, 0.6154], ["N", 0.6674, 0.1615, 0.6139], ["N", 0.8364, 0.5016, 0.6148], ["N", 0.0035, 0.8316, 0.6145], ["N", 0.0022, 0.3336, 0.6144], ["Ga", 0.1676, 0.6671, 0.5712], ["Ga", 0.3332, 0.9995, 0.572], ["Ga", 0.1667, 0.1667, 0.5708], ["Ga", 0.3336, 0.5001, 0.5716], ["Ga", 0.5004, 0.8332, 0.5719], ["Ga", 0.4991, 0.3329, 0.5713], ["Ga", 0.6663, 0.6672, 0.5712], ["Ga", 0.8325, 0.9989, 0.5716], ["Ga", 0.6666, 0.1649, 0.5708], ["Ga", 0.8342, 0.5008, 0.5709], ["Ga", 0.0011, 0.8335, 0.5711], ["Ga", 0.0003, 0.3331, 0.571], ["N", 0.0, 0.5, 0.5568], ["N", 0.1667, 0.8333, 0.5568], ["N", 0.0, 0.0, 0.5568], ["N", 0.1667, 0.3333, 0.5568], ["N", 0.3333, 0.6667, 0.5568], ["N", 0.3333, 0.1667, 0.5568], ["N", 0.5, 0.5, 0.5568], ["N", 0.6667, 0.8333, 0.5568], ["N", 0.5, 0.0, 0.5568], ["N", 0.6667, 0.3333, 0.5568], ["N", 0.8333, 0.6667, 0.5568], ["N", 0.8333, 0.1667, 0.5568], ["Ga", 0.0, 0.5, 0.5129], ["Ga", 0.1667, 0.8333, 0.5129], ["Ga", 0.0, 0.0, 0.5129], ["Ga", 0.1667, 0.3333, 0.5129], ["Ga", 0.3333, 0.6667, 0.5129], ["Ga", 0.3333, 0.1667, 0.5129], ["Ga", 0.5, 0.5, 0.5129], ["Ga", 0.6667, 0.8333, 0.5129], ["Ga", 0.5, 0.0, 0.5129], ["Ga", 0.6667, 0.3333, 0.5129], ["Ga", 0.8333, 0.6667, 0.5129], ["Ga", 0.8333, 0.1667, 0.5129], ["N", 0.1667, 0.6667, 0.4985], ["N", 0.3333, 1.0, 0.4985], ["N", 0.1667, 0.1667, 0.4985], ["N", 0.3333, 0.5, 0.4985], ["N", 0.5, 0.8333, 0.4985], ["N", 0.5, 0.3333, 0.4985], ["N", 0.6667, 0.6667, 0.4985], ["N", 0.8333, 1.0, 0.4985], ["N", 0.6667, 0.1667, 0.4985], ["N", 0.8333, 0.5, 0.4985], ["N", 0.0, 0.8333, 0.4985], ["N", 1.0, 0.3333, 0.4985], ["Ga", 0.1667, 0.6667, 0.4546], ["Ga", 0.3333, 1.0, 0.4546], ["Ga", 0.1667, 0.1667, 0.4546], ["Ga", 0.3333, 0.5, 0.4546], ["Ga", 0.5, 0.8333, 0.4546], ["Ga", 0.5, 0.3333, 0.4546], ["Ga", 0.6667, 0.6667, 0.4546], ["Ga", 0.8333, 1.0, 0.4546], ["Ga", 0.6667, 0.1667, 0.4546], ["Ga", 0.8333, 0.5, 0.4546], ["Ga", 0.0, 0.8333, 0.4546], ["Ga", 1.0, 0.3333, 0.4546], ["N", 0.0, 0.5, 0.4402], ["N", 0.1667, 0.8333, 0.4402], ["N", 0.0, 0.0, 0.4402], ["N", 0.1667, 0.3333, 0.4402], ["N", 0.3333, 0.6667, 0.4402], ["N", 0.3333, 0.1667, 0.4402], ["N", 0.5, 0.5, 0.4402], ["N", 0.6667, 0.8333, 0.4402], ["N", 0.5, 0.0, 0.4402], ["N", 0.6667, 0.3333, 0.4402], ["N", 0.8333, 0.6667, 0.4402], ["N", 0.8333, 0.1667, 0.4402], ["Ga", 0.0, 0.5, 0.3963], ["Ga", 0.1667, 0.8333, 0.3963], ["Ga", 0.0, 0.0, 0.3963], ["Ga", 0.1667, 0.3333, 0.3963], ["Ga", 0.3333, 0.6667, 0.3963], ["Ga", 0.3333, 0.1667, 0.3963], ["Ga", 0.5, 0.5, 0.3963], ["Ga", 0.6667, 0.8333, 0.3963], ["Ga", 0.5, 0.0, 0.3963], ["Ga", 0.6667, 0.3333, 0.3963], ["Ga", 0.8333, 0.6667, 0.3963], ["Ga", 0.8333, 0.1667, 0.3963], ["N", 0.1667, 0.6667, 0.382], ["N", 0.3333, 1.0, 0.382], ["N", 0.1667, 0.1667, 0.382], ["N", 0.3333, 0.5, 0.382], ["N", 0.5, 0.8333, 0.382], ["N", 0.5, 0.3333, 0.382], ["N", 0.6667, 0.6667, 0.382], ["N", 0.8333, 1.0, 0.382], ["N", 0.6667, 0.1667, 0.382], ["N", 0.8333, 0.5, 0.382], ["N", 0.0, 0.8333, 0.382], ["N", 1.0, 0.3333, 0.382], ["H", 0.3333, 1.0, 0.3591], ["H", 0.1667, 0.1667, 0.3591], ["H", 0.3333, 0.5, 0.3591], ["H", 0.5, 0.8333, 0.3591], ["H", 0.6667, 0.6667, 0.3591], ["H", 0.6667, 0.1667, 0.3591], ["H", 0.8333, 0.5, 0.3591], ["H", 0.0, 0.8333, 0.3591], ["H", 1.0, 0.3333, 0.3591], ["Ga", 0.9922, 0.495, 0.002], ["Ga", 0.1649, 0.8481, 0.0021], ["Ga", 0.9944, 0.0007, 0.0011], ["Ga", 0.1667, 0.3348, 0.9974], ["Ga", 0.3355, 0.6666, 0.0027], ["Ga", 0.3362, 0.1716, 0.0004], ["Ga", 0.5026, 0.5007, 0.0], ["Ga", 0.6651, 0.8339, 0.9995], ["Ga", 0.4993, 0.0029, 0.9997], ["Ga", 0.6669, 0.3333, 0.9977], ["Ga", 0.8313, 0.6673, 0.0002], ["Ga", 0.831, 0.1672, 0.9991], ["N", 0.1645, 0.6718, 0.0126], ["N", 0.3363, 0.006, 0.0152], ["N", 0.1658, 0.1677, 0.0133], ["N", 0.3329, 0.4971, 0.0144], ["N", 0.4996, 0.8368, 0.0148], ["N", 0.5021, 0.3351, 0.0142], ["N", 0.6662, 0.6685, 0.0148], ["N", 0.8303, 0.0023, 0.0145], ["N", 0.6663, 0.1685, 0.0142], ["N", 0.8289, 0.5006, 0.0148], ["N", 0.9941, 0.8346, 0.0155], ["N", 0.0005, 0.3315, 0.0141], ["Ga", 0.1661, 0.6674, 0.0579], ["Ga", 0.3349, 0.0015, 0.0586], ["Ga", 0.1668, 0.1673, 0.0576], ["Ga", 0.3332, 0.4983, 0.0581], ["Ga", 0.5009, 0.8348, 0.0583], ["Ga", 0.501, 0.3338, 0.0579], ["Ga", 0.6666, 0.667, 0.0581], ["Ga", 0.8325, 0.0004, 0.0581], ["Ga", 0.6668, 0.1673, 0.0577], ["Ga", 0.8315, 0.4997, 0.0583], ["Ga", 0.9983, 0.833, 0.0588], ["Ga", 0.0002, 0.3319, 0.0579], ["N", 0.0, 0.5, 0.0726], ["N", 0.1667, 0.8333, 0.0726], ["N", 0.0, 0.0, 0.0726], ["N", 0.1667, 0.3333, 0.0726], ["N", 0.3333, 0.6667, 0.0726], ["N", 0.3333, 0.1667, 0.0726], ["N", 0.5, 0.5, 0.0726], ["N", 0.6667, 0.8333, 0.0726], ["N", 0.5, 0.0, 0.0726], ["N", 0.6667, 0.3333, 0.0726], ["N", 0.8333, 0.6667, 0.0726], ["N", 0.8333, 0.1667, 0.0726], ["Ga", 0.0, 0.5, 0.1165], ["Ga", 0.1667, 0.8333, 0.1165], ["Ga", 0.0, 0.0, 0.1165], ["Ga", 0.1667, 0.3333, 0.1165], ["Ga", 0.3333, 0.6667, 0.1165], ["Ga", 0.3333, 0.1667, 0.1165], ["Ga", 0.5, 0.5, 0.1165], ["Ga", 0.6667, 0.8333, 0.1165], ["Ga", 0.5, 0.0, 0.1165], ["Ga", 0.6667, 0.3333, 0.1165], ["Ga", 0.8333, 0.6667, 0.1165], ["Ga", 0.8333, 0.1667, 0.1165], ["N", 0.1667, 0.6667, 0.1309], ["N", 0.3333, 1.0, 0.1309], ["N", 0.1667, 0.1667, 0.1309], ["N", 0.3333, 0.5, 0.1309], ["N", 0.5, 0.8333, 0.1309], ["N", 0.5, 0.3333, 0.1309], ["N", 0.6667, 0.6667, 0.1309], ["N", 0.8333, 1.0, 0.1309], ["N", 0.6667, 0.1667, 0.1309], ["N", 0.8333, 0.5, 0.1309], ["N", 0.0, 0.8333, 0.1309], ["N", 1.0, 0.3333, 0.1309], ["Ga", 0.1667, 0.6667, 0.1748], ["Ga", 0.3333, 1.0, 0.1748], ["Ga", 0.1667, 0.1667, 0.1748], ["Ga", 0.3333, 0.5, 0.1748], ["Ga", 0.5, 0.8333, 0.1748], ["Ga", 0.5, 0.3333, 0.1748], ["Ga", 0.6667, 0.6667, 0.1748], ["Ga", 0.8333, 1.0, 0.1748], ["Ga", 0.6667, 0.1667, 0.1748], ["Ga", 0.8333, 0.5, 0.1748], ["Ga", 0.0, 0.8333, 0.1748], ["Ga", 1.0, 0.3333, 0.1748], ["N", 0.0, 0.5, 0.1891], ["N", 0.1667, 0.8333, 0.1891], ["N", 0.0, 0.0, 0.1891], ["N", 0.1667, 0.3333, 0.1891], ["N", 0.3333, 0.6667, 0.1891], ["N", 0.3333, 0.1667, 0.1891], ["N", 0.5, 0.5, 0.1891], ["N", 0.6667, 0.8333, 0.1891], ["N", 0.5, 0.0, 0.1891], ["N", 0.6667, 0.3333, 0.1891], ["N", 0.8333, 0.6667, 0.1891], ["N", 0.8333, 0.1667, 0.1891], ["Ga", 0.0, 0.5, 0.233], ["Ga", 0.1667, 0.8333, 0.233], ["Ga", 0.0, 0.0, 0.233], ["Ga", 0.1667, 0.3333, 0.233], ["Ga", 0.3333, 0.6667, 0.233], ["Ga", 0.3333, 0.1667, 0.233], ["Ga", 0.5, 0.5, 0.233], ["Ga", 0.6667, 0.8333, 0.233], ["Ga", 0.5, 0.0, 0.233], ["Ga", 0.6667, 0.3333, 0.233], ["Ga", 0.8333, 0.6667, 0.233], ["Ga", 0.8333, 0.1667, 0.233], ["N", 0.1667, 0.6667, 0.2474], ["N", 0.3333, 1.0, 0.2474], ["N", 0.1667, 0.1667, 0.2474], ["N", 0.3333, 0.5, 0.2474], ["N", 0.5, 0.8333, 0.2474], ["N", 0.5, 0.3333, 0.2474], ["N", 0.6667, 0.6667, 0.2474], ["N", 0.8333, 1.0, 0.2474], ["N", 0.6667, 0.1667, 0.2474], ["N", 0.8333, 0.5, 0.2474], ["N", 0.0, 0.8333, 0.2474], ["N", 1.0, 0.3333, 0.2474], ["H", 0.3333, 1.0, 0.2703], ["H", 0.1667, 0.1667, 0.2703], ["H", 0.3333, 0.5, 0.2703], ["H", 0.5, 0.8333, 0.2703], ["H", 0.6667, 0.6667, 0.2703], ["H", 0.6667, 0.1667, 0.2703], ["H", 0.8333, 0.5, 0.2703], ["H", 0.0, 0.8333, 0.2703], ["H", 1.0, 0.3333, 0.2703], ["O", 0.8521, 0.8277, 0.7246], ["O", 0.0125, 0.8831, 0.9069], ["Hf", 0.0286, 0.847, 0.7593], ["O", 0.6645, 0.6598, 0.9093], ["Hf", 0.4819, 0.6457, 0.9345], ["O", 0.7119, 0.2138, 0.7216], ["O", 0.4692, 0.6915, 0.8423], ["Hf", 0.8901, 0.2827, 0.8144], ["O", 0.6447, 0.598, 0.7494], ["O", 0.9932, 0.7076, 0.8503], ["La", 0.5196, 0.5146, 0.8635], ["O", 0.6367, 0.9117, 0.7358], ["O", 0.8462, 0.4976, 0.9055], ["O", 0.3294, 0.6574, 0.6732], ["Hf", 0.1375, 0.9076, 0.8712], ["O", 0.7018, 0.8573, 0.788], ["O", 0.3178, 0.7774, 0.7241], ["O", 0.1846, 0.2745, 0.7765], ["O", 0.7371, 0.6706, 0.8358], ["Hf", 0.6482, 0.1838, 0.7636], ["Hf", 0.5434, 0.708, 0.7632], ["O", 0.7946, 0.9664, 0.9067], ["N", 0.3528, 0.5278, 0.9007], ["O", 0.2997, 0.0362, 0.9058], ["Hf", 0.815, 0.5433, 0.8226], ["O", 0.1175, 0.162, 0.9008], ["Hf", 0.9283, 0.0877, 0.8747], ["O", 0.9819, 0.989, 0.9594], ["O", 0.4346, 0.5231, 0.7862], ["Hf", 0.1296, 0.6253, 0.7056], ["O", 0.1888, 0.8721, 0.7814], ["O", 0.3413, 0.1731, 0.9584], ["N", 0.4372, 0.9202, 0.8518], ["N", 0.4023, 0.744, 0.7875], ["Hf", 0.7649, 0.5049, 0.7511], ["O", 0.9753, 0.4791, 0.9613], ["Hf", 0.184, 0.1895, 0.8194], ["O", 0.5333, 0.3466, 0.9041], ["O", 0.4937, 0.6566, 0.7184], ["Hf", 0.6843, 0.4973, 0.9309], ["O", 0.6386, 0.8087, 0.6733], ["O", 0.8291, 0.7017, 0.6686], ["O", 0.3403, 0.3291, 0.7216], ["Hf", 0.8394, 0.8594, 0.8205], ["O", 0.1613, 0.884, 0.9613], ["Hf", 0.1631, 0.3623, 0.9134], ["O", 0.7527, 0.9415, 0.8456], ["Hf", 0.5686, 0.9114, 0.8227], ["N", 0.8534, 0.1824, 0.7718], ["Hf", 0.3648, 0.7423, 0.8741], ["La", 0.1648, 0.6935, 0.9422], ["Hf", 0.3381, 0.4871, 0.6946], ["O", 0.6267, 0.4042, 0.8364], ["O", 0.0942, 0.4464, 0.7931], ["O", 0.4661, 0.0485, 0.7384], ["Hf", 0.8262, 0.8315, 0.9329], ["O", 0.9389, 0.2516, 0.8969], ["O", 0.3383, 0.6546, 0.9615], ["Hf", 0.4035, 0.3464, 0.7663], ["O", 0.8972, 0.4328, 0.8429], ["O", 0.514, 0.5105, 0.6721], ["Hf", 0.356, 0.8819, 0.7646], ["O", 0.8773, 0.6725, 0.7839], ["O", 0.6843, 0.3164, 0.6667], ["N", 0.6675, 0.3325, 0.9552], ["O", 0.2563, 0.0824, 0.8474], ["O", 0.5012, 0.9894, 0.6718], ["Hf", 0.6488, 0.9908, 0.9325], ["Hf", 0.5031, 0.8479, 0.6979], ["O", 0.4859, 0.8193, 0.9115], ["O", 0.1327, 0.9922, 0.7243], ["O", 0.8284, 0.6716, 0.9579], ["O", 0.7323, 0.5018, 0.7079], ["O", 0.0798, 0.4918, 0.9107], ["O", 0.5135, 0.0252, 0.7925], ["O", 0.1924, 0.5846, 0.8495], ["Hf", 0.1489, 0.153, 0.6972], ["O", 0.3571, 0.2079, 0.7987], ["Hf", 0.0563, 0.3413, 0.7532], ["O", 0.9623, 0.446, 0.7289], ["Hf", 0.162, 0.0463, 0.935], ["N", 0.0216, 0.0054, 0.6698], ["O", 0.3162, 0.1668, 0.671], ["Hf", 0.0051, 0.8386, 0.6911], ["N", 0.6651, 0.8353, 0.9573], ["La", 0.5032, 0.2222, 0.7023], ["O", 0.7984, 0.3936, 0.788], ["O", 0.021, 0.7083, 0.7271], ["Hf", 0.6783, 0.6535, 0.7012], ["Hf", 0.4945, 0.1742, 0.9289], ["O", 0.9695, 0.9718, 0.7823], ["O", 0.6556, 0.1596, 0.9096], ["Hf", 0.8428, 0.3289, 0.6902], ["Hf", 0.2888, 0.5525, 0.8132], ["O", 0.1402, 0.7875, 0.6721], ["O", 0.0029, 0.1643, 0.7266], ["N", 0.5759, 0.3239, 0.7562], ["O", 0.1875, 0.7568, 0.8904], ["O", 0.0036, 0.2066, 0.835], ["O", 0.0129, 0.5021, 0.6702], ["O", 0.8596, 0.1869, 0.6693], ["O", 0.0035, 0.9723, 0.8487], ["O", 0.1859, 0.3313, 0.6705], ["Hf", 0.8545, 0.334, 0.9293], ["Hf", 0.8409, 0.0094, 0.7511], ["O", 0.2929, 0.3823, 0.8354], ["O", 0.2037, 0.4919, 0.7245], ["O", 0.5004, 0.0133, 0.9576], ["O", 0.5249, 0.5123, 0.9585], ["La", 0.4926, 0.1589, 0.838], ["Hf", 0.0231, 0.5643, 0.8737], ["O", 0.167, 0.3297, 0.9559], ["O", 0.8122, 0.1637, 0.9573], ["O", 0.7053, 0.1405, 0.8286]]}, "definitions": "The barrier for holes is the channel's valence edge less the insulator's, and that for electrons is the insulator's conduction edge less the channel's. By our own rule, the glass's valence edge passes over one filled level for every 20 anions, which in oxides usually puts it 0.2 to 0.7 eV under the highest, and with nitrogen can put it further. Its conduction edge passes over up to as many empty levels that are spread over fewer than ten atoms.", "run_times": ["r²SCAN and HSE06 on the channel's crystal (4 atoms): 11 s on 16 vCPUs (Intel Xeon).", "melt, quench and vibrations of the glass with PET-MAD, 6 runs (100 atoms): 1,601 to 2,308 s each on 4 vCPUs (AMD EPYC).", "r²SCAN relaxation of the glass in the DFT code, 6 runs (100 atoms): 247 to 992 s each on 16 vCPUs (Intel Xeon).", "levels of the glass in the DFT code, once with HSE06 and twice with dielectric-dependent PBE0, 6 runs (100 atoms): 444 to 2,434 s each on 16 vCPUs (AMD EPYC, Intel Xeon).", "melt and quench of the insulator on the channel with PET-MAD, 10 runs (282 atoms): 756 to 1,665 s each on 16 vCPUs (AMD EPYC, Intel Xeon).", "r²SCAN relaxation of the stack in the DFT code, 10 runs (372 atoms): 411 to 921 s each on 16 vCPUs (AMD EPYC, Intel Xeon)."]}